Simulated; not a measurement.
{"material": "an amorphous solid of 12.2% Y₂O₃, 22.0% Al₂O₃, 65.8% SiO₂ by moles", "nominal_atomic_percent": {"Al": 11.94, "O": 63.57, "Si": 17.87, "Y": 6.61}, "how_its_cells_were_made": "The learned potential PET-MAD-S 1.6 cooled 6 melts of about 99 atoms (starting temperature 3600 to 4300 K) at 79 to 94 K/ps, with its pressure corrected to DFT's, to 45% of their starting temperature, and then to 300 K in a few ps. VASP, in r²SCAN+rVV10 without spin, then relaxed each glass's atoms and volume at 0 K. Springs kept the hot anions from pairing. So fast a quench leaves more disorder than a real glass has, and the composition may really crystallise or unmix.", "cell": "Number 1 of 6. One cell's values scatter about the glass's.", "atoms_in_the_cell": {"Al": 12, "O": 63, "Si": 18, "Y": 6}, "structure": {"method": "A learned potential's quench, last relaxed in r²SCAN+rVV10 by our DFT code.", "cubic_cell_side_angstrom": 10.827, "positions_angstrom": {"Al": [[1.74, 1.99, 7.81], [0.13, 8.89, 4.54], [8.4, 0.94, 0.5], [4.99, 1.25, 8.51], [4.86, 1.57, 4.99], [5.33, 10.3, 2.72], [7.32, 7.35, 10.52], [5.77, 2.48, 0.8], [9.44, 3.69, 5.14], [6.06, 5.05, 9.35], [8.73, 9.54, 5.67], [0.96, 4.88, 6.73]], "O": [[9.34, 2.52, 3.77], [9.84, 8.15, 8.72], [5.9, 8.43, 10.82], [7.47, 8.49, 5.16], [7.55, 1.98, 7.94], [9.58, 0.8, 1.9], [8.79, 8.05, 0.23], [4.6, 5.86, 9.99], [6.81, 6.28, 1.03], [2.4, 3.33, 3.69], [1.75, 9.39, 4.41], [7.15, 1.65, 1.51], [1.62, 2.06, 6.08], [4.19, 9.12, 3.3], [10.17, 8.68, 6.21], [7.4, 10.6, 10.49], [2.63, 7.55, 1.6], [0.1, 7.15, 4.14], [8.75, 4.42, 1.07], [7.22, 6.28, 9.19], [3.84, 5.17, 2.8], [3.2, 7.31, 4.95], [10.19, 10.21, 10.35], [8.17, 0.38, 5.92], [0.6, 8.0, 0.04], [2.09, 5.76, 9.27], [4.23, 2.59, 1.77], [6.47, 4.11, 2.45], [0.13, 4.75, 10.54], [5.8, 3.95, 8.04], [1.38, 8.78, 7.74], [0.24, 6.37, 7.2], [0.97, 1.17, 9.17], [2.26, 10.1, 0.41], [2.58, 5.23, 6.08], [3.12, 8.08, 9.93], [6.45, 3.95, 10.76], [5.01, 10.65, 1.01], [10.65, 5.53, 2.35], [5.19, 10.36, 9.09], [9.59, 9.92, 4.14], [6.08, 7.05, 3.47], [2.36, 3.29, 10.42], [3.95, 9.59, 5.98], [9.68, 2.59, 6.51], [8.62, 7.41, 2.97], [0.16, 3.06, 1.7], [3.25, 1.11, 8.26], [4.89, 3.24, 4.36], [0.26, 4.43, 5.18], [9.4, 1.8, 10.18], [3.32, 1.02, 4.44], [5.2, 5.81, 5.97], [1.17, 3.72, 8.13], [5.85, 0.65, 3.92], [8.79, 5.23, 4.34], [6.94, 9.47, 2.72], [3.72, 7.11, 7.69], [0.83, 1.3, 3.56], [5.02, 1.91, 10.12], [9.67, 0.35, 7.96], [5.39, 1.8, 6.72], [7.37, 3.51, 5.77]], "Si": [[2.1, 8.5, 0.41], [5.91, 10.04, 10.57], [10.33, 4.43, 1.15], [7.19, 4.73, 1.18], [7.28, 8.12, 3.6], [3.76, 6.36, 6.2], [1.99, 1.9, 4.53], [6.59, 2.98, 7.07], [8.81, 1.37, 7.07], [10.29, 0.7, 9.43], [10.43, 1.92, 2.71], [1.45, 4.33, 9.68], [9.67, 6.32, 3.48], [3.42, 6.63, 9.24], [10.05, 8.58, 10.27], [3.95, 3.56, 3.05], [3.29, 8.98, 4.65], [0.06, 7.93, 7.52]], "Y": [[4.74, 7.07, 1.72], [3.29, 9.53, 7.99], [6.42, 5.04, 4.44], [8.0, 0.65, 3.54], [2.97, 1.28, 0.04], [1.81, 5.62, 3.86]]}}, "density": {"method": "The volume that VASP's r²SCAN+rVV10 gave after the learned potential's quench.", "known_error": "It was 4% from the measured density (root mean square) in 45 oxide glasses and dense films.", "g_per_cm3": 3.1}, "thermal_conductivity": {"method": "Calculated by the harmonic theory of Allen and Feldman, in r²SCAN+rVV10 without spin, by our plane-wave PAW DFT code. That relaxed the cell's atoms again at its volume, to 0.003 eV/Å, and found its force constants by perturbation theory, at 500 eV and Γ. They were interpolated to 4×4×4 wavevectors, with the long-ranged forces of the Born charges. A mode's diffusivity sums its couplings to the others by the heat flux, and we gave that sum's delta function a Gaussian's standard deviation of 1.4 meV, which is four spacings of the lower half of the modes. The modes have Bose–Einstein statistics, and the structure is frozen at every temperature. Anharmonicity, the long free paths of sound waves, any electrons' heat and a film's interfaces are left out.", "known_error": "It usually reads low, and it failed its check on films. For about 55 bulk oxide glasses at room temperature, it gave a median 0.8 of the measured value, and 0.65 to 1.1 for eight in ten. About a quarter of those were measured as diffusivities, which we multiplied by our own heat capacities. For 19 oxide and nitride films the median was 0.8 too, but that range was 0.5 to 1.6, and it predicted the changes between one laboratory's films no better than assuming none. In–Zn and In–Ga–Zn oxides read 0.45 to 0.75, and no oxide of Hf or Zr could be checked. Other temperatures are nearly unchecked, and the cold values can be much lower still, as Si₃N₄'s was at 100 K.", "at_300_k_w_per_m_k": 0.896, "along_x_y_and_z_at_300_k_w_per_m_k": [0.941, 0.908, 0.839], "by_temperature_w_per_m_k": {"100 K": 0.426, "150 K": 0.607, "200 K": 0.735, "250 K": 0.827, "300 K": 0.896, "400 K": 0.988, "500 K": 1.04, "600 K": 1.08}}, "dielectric_response": {"method": "Perturbation theory in r²SCAN+rVV10 by our DFT code, on a shifted 2×2×2 mesh, with the ions' part from the harmonic modes at Γ. One soft mode can dominate that part in a cell.", "known_error": "These weren't themselves checked against measurements. In 356 oxide cells both constants were a median 2% above those of a method in VASP, whose static constant erred by about 25% against measured oxides. That one was 1.6 to 1.8 times too high for five of nine films with much La or Zr, and only 0.4 to 0.6 of the four highest measured constants, those of Nb₂O₅, SrTa₂O₆, LaLuO₃ and a bismuth borate.", "electronic_dielectric_constant": 2.67, "static_dielectric_constant": 7.63, "mean_born_charges_e": {"Al": 2.73, "O": -1.79, "Si": 3.23, "Y": 3.6}}, "run_times": ["r²SCAN+rVV10 relaxation, perturbation theory with a field and Allen–Feldman sums in our DFT code (99 atoms): 362 s on 16 vCPUs (AMD EPYC)."]}